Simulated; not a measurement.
{"formula": "Y11Ta5O28", "space_group": "Pm", "property": "effective masses", "method": {"name": "r²SCAN without spin–orbit coupling or phonons, as the bare bands' conductivity masses, averaged over each edge's carriers at 300 K", "program": "The DFT code and BoltzTraP2 26.3.1"}, "notes": ["A carrier's mass is the harmonic mean over directions.", "The distance to the next band is the least at one k-point, among the states within 0.1 eV of the edge.", "A density-of-states mass gives the effective density of states at 300 K, and can lie under the conductivity mass where a band isn't parabolic.", "Spin–orbit coupling on its heavy atoms can change the masses markedly.", "Coordinates of k are in the reciprocal axes of the conventional cell.", "The remaining notes are on the crystal's structure and ground state.", "The gap in r²SCAN is typically 20 to 30% too narrow, by our tests."], "caution": "Some of these results are doubtful; see the notes after them.", "structure": {"cell": {"a": 7.394, "b": 7.376, "c": 10.431, "beta": 90.19}, "sites": [["Y", "1a", 0, 0, 0], ["Y", "1a", 0.0174, 0, 0.5163], ["Y", "1a", 0.4836, 0, 0.5114], ["Y", "1a", 0.5258, 0, 0.0007], ["Y", "1b", 0.027, 0.5, 0.9797], ["Y", "1b", 0.5172, 0.5, 0.4779], ["Y", "1b", 0.9973, 0.5, 0.4908], ["Y", "2c", 0.2364, 0.2426, 0.2493], ["Y", "2c", 0.7512, 0.2484, 0.7417], ["Ta", "1b", 0.4947, 0.5, 0.9709], ["Ta", "2c", 0.2505, 0.2763, 0.7312], ["Ta", "2c", 0.7576, 0.2517, 0.2418], ["O", "1a", 0.2478, 0, 0.3803], ["O", "1a", 0.2577, 0, 0.6757], ["O", "1a", 0.2678, 0, 0.1114], ["O", "1a", 0.7458, 0, 0.1688], ["O", "1a", 0.7597, 0, 0.8771], ["O", "1a", 0.7472, 0, 0.6119], ["O", "1b", 0.2503, 0.5, 0.3672], ["O", "1b", 0.2797, 0.5, 0.8408], ["O", "1b", 0.291, 0.5, 0.0921], ["O", "1b", 0.74, 0.5, 0.8832], ["O", "1b", 0.7522, 0.5, 0.6085], ["O", "1b", 0.7568, 0.5, 0.3126], ["O", "2c", 0.0341, 0.2641, 0.6205], ["O", "2c", 0.0592, 0.2324, 0.8656], ["O", "2c", 0.4666, 0.2455, 0.8756], ["O", "2c", 0.4649, 0.273, 0.6187], ["O", "2c", 0.5503, 0.2167, 0.3542], ["O", "2c", 0.5996, 0.3156, 0.0975], ["O", "2c", 0.9519, 0.2182, 0.3668], ["O", "2c", 0.9751, 0.2772, 0.1243]], "relaxed_in": "r²SCAN", "starting_structure": "a calculated one from the Materials Project"}, "values": {"electron_mass_mₑ": 9.8, "electron_masses_by_direction_mₑ": {"along b": 6.0, "at 3° from the normal to the ab plane": 9.8, "at 3° from a": 27}, "electron_density_of_states_mass_mₑ": 5.8, "effective_density_of_conduction_states_at_300_K_per_cm3": 3.5e+20, "conduction_bottom_at": "Γ", "distance_to_the_next_conduction_band_eV": 0.0, "hole_mass_mₑ": 2.8, "hole_masses_by_direction_mₑ": {"along b": 1.1, "along a": 7.1, "along c": 39}, "hole_density_of_states_mass_mₑ": 3.6, "effective_density_of_valence_states_at_300_K_per_cm3": 1.7e+20, "valence_top_at": "zone-boundary point k = (0.5, 0, −0.5)", "distance_to_the_next_valence_band_eV": 2.81}, "ground_state": {"method": "r²SCAN", "program": "dft", "energy_above_hull_meV_per_atom": 30, "magnetic_order": "none"}, "notes_on_the_results": {"notes": ["The remaining notes are on the crystal's structure and ground state.", "Another structure of this formula, one from the Materials Project in space group P1, lies 9 meV per atom below the crystal."], "on_the_method": {"known_error": "We have no test on bands as narrow as its electrons', whose masses depend strongly on the functional, and whose real carriers often hop as small polarons, while in our tests the holes' masses of nine semiconductors were 13% off HSE06's."}}, "run_times": {"this_property": ["r²SCAN single point with band energies, 5 runs (44 atoms, 18 k-points): from 34 s (bands at 33 k-points) to 4.2 min (bands at 320 k-points) on 16 vCPUs (AMD EPYC), summing to 13 min.", "BoltzTraP2, band interpolation and Boltzmann transport (44 atoms, 7 bands, 473 irreducible k-points): 3 s on 4 vCPUs (Intel Xeon).", "Together these used 3.5 vCPU-hours."]}}